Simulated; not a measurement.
{"formula": "BeZnSi2As4", "space_group": "I-4", "property": "quasiparticle band gap", "method": {"name": "G₀W₀ from r²SCAN, without phonons or spin–orbit coupling, but for the values that name the coupling", "program": "dft", "known_error": "In our tests on 44 semiconductors without heavy atoms, none an oxide, G₀W₀ from r²SCAN missed the measured band gap by 0.15 eV on average, and was more often too wide."}, "notes": ["For the gap with spin–orbit coupling, each band edge is moved as the coupling moves it in r²SCAN.", "The DFT code gives the quasiparticle levels, and our own scripts extrapolate them in plane waves and k-points and interpolate them onto a denser mesh of k-points.", "Coordinates of k are in the reciprocal axes of the conventional cell."], "caution": "Some of these results are doubtful; see the notes after them.", "values": {"band_gap_eV": 1.98, "gap_type": "indirect, but nearly direct", "valence_top_at": "Γ", "conduction_bottom_at": "near k = (0.11, 0, 1)", "least_direct_gap_eV": 1.99, "least_direct_gap_at": "Γ", "numerical_error_eV": 0.06, "quasiparticle_weight_at_valence_top": 0.79, "quasiparticle_weight_at_conduction_bottom": 0.8, "gap_between_the_same_states_in_r²SCAN_eV": 1.42, "gap_between_the_same_states_with_bare_exchange_eV": 6.5, "band_gap_with_spin_orbit_eV": 1.88, "least_direct_gap_with_spin_orbit_eV": 1.9}, "structure": {"cell": {"a": 5.464, "c": 10.814}, "sites": [["Be", "2a", 0, 0, 0], ["Zn", "2c", 0, 0.5, 0.25], ["Si", "2b", 0, 0, 0.5], ["Si", "2d", 0, 0.5, 0.75], ["As", "8g", 0.2374, 0.248, 0.8802]], "relaxed_in": "r²SCAN", "starting_structure": "a calculated one from the Open Quantum Materials Database"}, "ground_state": {"method": "r²SCAN", "program": "dft", "energy_above_hull_meV_per_atom": 10, "band_gap_eV": 1.42, "magnetic_order": "none"}, "notes_on_the_results": {"notes": ["Those differ slightly, which adds to the error of any difference between the runs, and can by itself fail a check.", "Other k-points, in another valley or along a flat band, lie so near an edge in energy that whether the gap is direct is too close to tell. Taken at face value, the conduction band is 0.02 eV higher at Γ than at a point near k = (0.11, 0, 1).", "On 108 k-points, with the screening and the empty bands cut off at 100 eV, G₀W₀'s gap is an unconverged 1.76 eV. Extrapolating the mesh, from 32 and 108 points, changes that by +0.01 eV. Extrapolating the basis, by runs with harder PAW files and cutoffs of up to 260 eV on a coarser mesh, and by a remainder that is fitted to higher cutoffs in small cells, changes it by +0.21 eV. An edge lies between the mesh's points, where the correction is interpolated. The numerical error is about ±0.06 eV, mostly from the basis."]}, "run_times": {"this_property": ["G₀W₀@r²SCAN quasiparticle energies with their ground state, 2 runs (8 atoms, 408 bands, 100 eV screening cutoff): 9 s (4 k-points) and 28 s (32 k-points) on 4 vCPUs (AMD EPYC).", "G₀W₀@r²SCAN quasiparticle energies with their ground state (8 atoms, 108 k-points, 408 bands, 100 eV screening cutoff): 26 s on 16 vCPUs (AMD EPYC).", "G₀W₀@r²SCAN quasiparticle energies with their ground state, 3 runs (8 atoms, 4 k-points): from 62 s (440 bands, 105 eV screening cutoff) to 11 min (1,583 bands, 260 eV screening cutoff) on 4 vCPUs (AMD EPYC), summing to 14 min.", "r²SCAN single point with band energies, 2 runs (8 atoms, 75 k-points): 7 s (bands at 2 k-points) and 8 s (bands at 23 k-points) on 4 vCPUs (AMD EPYC).", "r²SCAN+SOC single point with band energies (8 atoms, 75 k-points, with a search for the band edges over many further k-points): 10 s on 16 vCPUs (AMD EPYC).", "Together these used 68 vCPU-minutes."]}}